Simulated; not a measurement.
{"formula": "HfOsSi", "space_group": "P-62m", "property": "orbital make-up of the electronic states", "method": {"name": "r²SCAN, with Löwdin's projections of the states", "program": "our DFT code", "known_error": "In our tests on 61 crystals, our DFT code and VASP agreed within 0.05 eV on a centre and 1 point on a share nine times in ten, but another choice of orbitals often changes a share by 10 to 60% of itself, and typically moves a centre by 0.1 eV, or by 0.3 for an early metal's d and 0.7 for a metal's p."}, "notes": ["Our DFT code projects the states on free atoms' orbitals, made orthogonal by Löwdin's method, and our own script averages over energy, so counts and shares are approximate.", "A shell's centre is the mean energy of the middle 80% of its filled states, over all its element's atoms, and its marks are the means around their 10% and 90% points. Its count includes its share of the bonds, so a formally empty shell has one too.", "Energies are from the Fermi level, and states are counted down to −12 eV, or −17 for Hf 5d and Si 3p. A shell may have gaps between its marks, so its centre is a mean and needn't be a level. Weight in a distant band can pull a mark far out, and the centre too.", "Densities of states are of both spins, and are converged to about 5%, except beside narrow peaks and in dips. Those at the Fermi level are averaged over about 0.1 eV, so beside a steep edge they take in its tail.", "The rest of the states lies in shells that aren't named, such as most elements' outer s, or in no orbital, as between the atoms. Most metals' empty p shells aren't projected on, so their neighbours' counts and shares take in part of that weight.", "These states are calculated without spin–orbit coupling, which would split Hf 5d and Os 5d.", "The remaining notes are on the crystal's structure and ground state.", "A real form can lie above another if it is made at high pressure or temperature. DFT can also misrank two forms, as r²SCAN puts rutile above anatase, and hcp Co above bcc."], "caution": "The crystal's structure or ground state is in some doubt; see the notes after the results.", "structure": {"cell": {"a": 6.599, "c": 3.722}, "sites": [["Hf", "3f", 0.4161, 0, 0], ["Os", "3g", 0.7533, 0, 0.5], ["Si", "1a", 0, 0, 0], ["Si", "2d", "1/3", "2/3", 0.5]], "relaxed_in": "r²SCAN", "starting_structure": "a calculated one from the Materials Project"}, "values": {"filled_shells": {"Hf 5d": {"electrons_per_atom": 3.1, "centre_eV": -3.26, "lower_mark_eV": -7.6, "upper_mark_eV": -1.0}, "Os 5d": {"electrons_per_atom": 7.1, "centre_eV": -3.11, "lower_mark_eV": -5.9, "upper_mark_eV": -1.0}, "Si 3p": {"electrons_per_atom": 2.9, "centre_eV": -4.3, "lower_mark_eV": -6.7, "upper_mark_eV": -1.6}}, "states_at_the_fermi_level_per_eV_per_atom": 0.4, "mean_states_per_eV_per_atom_in_ranges_from_the_fermi_level": {"−1.5 to 0 eV": 0.51, "−0.3 to 0 eV": 0.31, "0 to 0.3 eV": 0.44, "0 to 1.5 eV": 0.48}, "shares_at_the_fermi_level_percent": {"Os 5d": 39, "Hf 5d": 36, "Si 3p": 14, "the rest": 10}, "states_at_the_fermi_level_per_eV_per_atom_of_its_element": {"Hf 5d": 0.43, "Os 5d": 0.47, "Si 3p": 0.17}}, "ground_state": {"method": "r²SCAN", "program": "our DFT code", "energy_above_hull_meV_per_atom": 18, "magnetic_order": "none"}, "notes_on_the_results": {"notes": ["Within 1.5 eV of the Fermi level the density of states, per eV and atom and averaged over about 0.1 eV, is highest (0.91) at −1.25 eV. Within 1.5 eV of the Fermi level it is lowest (0.28) at −0.30 eV.", "The remaining notes are on the crystal's structure and ground state.", "The crystal lies 18 meV per atom above another structure of this formula, one from the Materials Project in space group Ima2."]}, "run_times": {"this_property": ["Our DFT code, r²SCAN single point with density of states (9 atoms, 360 k-points, 2,592-point k-mesh for the density of states): 29 s on 16 vCPUs (AMD EPYC)."]}}